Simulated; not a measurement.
{"formula": "ScZr3Mn8", "space_group": "Cm", "property": "Bader charges", "method": {"name": "r²SCAN, with Bader's analysis of the density", "program": "our DFT code", "known_error": "In our tests on over 100 crystals, our DFT code's and VASP's mean charges of an element differed by 0.01 e in the median, and by about 0.3 e at most, in perchlorates, where our DFT code's match a calculation with all the electrons."}, "notes": ["Sites are numbered by element in the order of the structure's list, and are given only where an element's atoms differ by 0.05 e or more.", "A Bader charge is not an oxidation state: in a salt it's usually smaller, and in an alloy it also counts how the atoms share the space.", "Our own script averages the atoms' charges, and gives any maximum of the density on a bond between two like atoms of a non-metal or metalloid to those atoms.", "Electrons between the atoms, as in an electride, count as an atom's unless the density has a maximum there.", "The remaining notes are on the crystal's structure and ground state.", "r²SCAN can give a metal moments that are too large, or that the real one lacks, and can choose the wrong order.", "r²SCAN's large moments on Mn made several metals' volumes over 5% too large in our tests."], "structure": {"cell": {"a": 8.902, "b": 5.274, "c": 9.048, "beta": 109.49}, "sites": [["Sc", "2a", 0, 0, 0], ["Zr", "2a", 0.1223, 0, 0.3789], ["Zr", "2a", 0.4944, 0, 0.4992], ["Zr", "2a", 0.6175, 0, 0.8752], ["Mn", "2a", 0.0431, 0, 0.6897], ["Mn", "2a", 0.3087, 0, 0.9386], ["Mn", "2a", 0.5754, 0, 0.1869], ["Mn", "2a", 0.8075, 0, 0.4375], ["Mn", "4b", 0.2946, 0.2498, 0.6902], ["Mn", "4b", 0.3253, 0.2509, 0.1857]], "relaxed_in": "r²SCAN", "starting_structure": "a calculated one from the Alexandria database"}, "values": {"mean_charges_e": {"Sc": 1.44, "Zr": 1.14, "Mn": -0.61}, "charges_of_unlike_sites_e": {"Mn1": -0.61, "Mn2": -0.65, "Mn3": -0.61, "Mn4": -0.57, "Mn5": -0.61, "Mn6": -0.61}, "mean_basin_volumes_Å3": {"Sc": 11.7, "Zr": 16.5, "Mn": 17.4}}, "ground_state": {"method": "r²SCAN", "program": "our DFT code", "energy_above_hull_meV_per_atom": 27, "magnetic_order": "ferrimagnetic"}, "notes_on_the_results": {"notes": ["The remaining notes are on the crystal's structure and ground state.", "The crystal's relaxation began in space group R3m with 12 atoms in the primitive cell, and didn't keep that symmetry."]}, "run_times": {"this_property": ["Our DFT code, r²SCAN single point with Bader charges (12 atoms, 500 k-points, spin-polarised): 1.8 min on 16 vCPUs (AMD EPYC)."]}}